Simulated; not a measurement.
{"material": "amorphous Y₀.₆B₀.₄O₁.₅ on 4H-SiC", "family": "amorphous insulators on GaN and silicon carbide", "design": {"channel": "4H-SiC", "host": "Y", "guest": "B", "share": 0.4, "nitrogen": 0}, "what": "one periodic stack of amorphous Y₀.₆B₀.₄O₁.₅ and 4H-SiC(0001), with two interfaces", "formula": "Y24B16C120H24O72Si120", "method": "Quenched from the melt with the learned potential PET-MAD, and partly relaxed in r²SCAN with the channel's inner planes held. The barriers use this stack's line-up, HSE06 edges for the channel, and dielectric-dependent PBE0 edges for the vibrating glass. The channel is two mirrored halves, whose backs are capped with hydrogen and face each other across a gap.", "check_against_measurements": {"summary": "Barriers for holes were compared with 18 photoemission values from three groups, mostly of simple oxides on GaN. A change of insulator within one group's values was 0.63 eV off, against 1.03 eV for predicting no change, but among the metal oxides alone it was hardly better than predicting no change. Barriers for electrons failed the same check (1.6 eV off, no better than no change), and oxynitrides, the interface's own dipole and the other properties are unchecked.", "properties": {"barrier for holes": {"bar": "missed, with an error in a change of 0.63 eV, where 0.5 was allowed and predicting no change gives 1.03", "least_change_taken_as_resolved": "0.65 eV"}}, "failed": {"barrier for electrons": "an error in a change of 1.63 eV, against a bar of 0.50 and 1.60 for predicting no change"}}, "known_limit": "Against 12 measured cases on GaN and SiC, ten of this method's conduction edges were within about 0.8 eV, as often high as low. MgO's was about 3 eV too low, and that of an oxide of Al and Ti 1.5 eV too high. So a change in the barrier for electrons between insulators was no better than predicting none.", "caveats": ["By our own rule, a cell is partly crystallised if its cations' strongest Bragg peak is over half a perfect crystal's. Glassy ones have 0.15 to 0.4 of it, and some lie between.", "The hybrid's gaps of these glasses can miss those of real films by about 2 eV either way. Silica's is 9.9 eV against a measured 8.9 (Afanas'ev and Stesmans, 2000), and MgO's barriers on GaN are 2.3 eV for holes and 0.1 for electrons, against a measured 1.2 and 2.8 (Supardan and colleagues, 2019)."], "quench_ps": 13.8, "partly_crystallised": false, "strongest_bragg_peak_of_the_cations": 0.22, "barriers_ev": {"electrons": 1.809, "holes": 1.872}, "r2scan_gap_at_one_k_point_ev": 2.687, "largest_force_left_ev_angstrom": 0.079, "structure_from_learned_potential": {"lattice_angstrom": [[9.228, 5.328, 0.0], [-9.228, 5.328, 0.0], [0.0, 0.0, 44.687]], "sites_fractional": [["Si", 0.004, 0.5054, 0.6159], ["Si", 0.1614, 0.8376, 0.6117], ["Si", 0.9972, 0.9979, 0.6101], ["Si", 0.1668, 0.3322, 0.6125], ["Si", 0.3338, 0.669, 0.6124], ["Si", 0.3304, 0.1715, 0.6126], ["Si", 0.504, 0.502, 0.6136], ["Si", 0.6666, 0.8371, 0.6122], ["Si", 0.4957, 0.0001, 0.6156], ["Si", 0.6658, 0.3345, 0.6155], ["Si", 0.8358, 0.6715, 0.613], ["Si", 0.833, 0.168, 0.6159], ["C", 0.1664, 0.6707, 0.5997], ["C", 0.3311, 0.0033, 0.6001], ["C", 0.164, 0.1667, 0.5979], ["C", 0.3339, 0.5004, 0.5995], ["C", 0.4989, 0.8361, 0.599], ["C", 0.5003, 0.3343, 0.5994], ["C", 0.6686, 0.6695, 0.5991], ["C", 0.8332, 0.0044, 0.5989], ["C", 0.666, 0.1669, 0.6011], ["C", 0.8348, 0.5021, 0.6011], ["C", 0.9976, 0.8333, 0.5967], ["C", 0.0002, 0.3362, 0.6011], ["Si", 0.1661, 0.6671, 0.5571], ["Si", 0.3334, 0.0008, 0.5572], ["Si", 0.1664, 0.1668, 0.5562], ["Si", 0.3336, 0.5, 0.557], ["Si", 0.4998, 0.8342, 0.557], ["Si", 0.5004, 0.3334, 0.5572], ["Si", 0.6671, 0.6669, 0.5569], ["Si", 0.8329, 0.0012, 0.5568], ["Si", 0.6665, 0.1665, 0.5581], ["Si", 0.8336, 0.5001, 0.5578], ["Si", 0.9993, 0.8328, 0.5556], ["Si", 0.9995, 0.3338, 0.5577], ["C", 0.1667, 0.5, 0.5429], ["C", 0.3333, 0.8333, 0.5429], ["C", 0.1667, 1.0, 0.5429], ["C", 0.3333, 0.3333, 0.5429], ["C", 0.5, 0.6667, 0.5429], ["C", 0.5, 0.1667, 0.5429], ["C", 0.6667, 0.5, 0.5429], ["C", 0.8333, 0.8333, 0.5429], ["C", 0.6667, 1.0, 0.5429], ["C", 0.8333, 0.3333, 0.5429], ["C", 0.0, 0.6667, 0.5429], ["C", 0.0, 0.1667, 0.5429], ["Si", 0.1667, 0.5, 0.5006], ["Si", 0.3333, 0.8333, 0.5006], ["Si", 0.1667, 1.0, 0.5006], ["Si", 0.3333, 0.3333, 0.5006], ["Si", 0.5, 0.6667, 0.5006], ["Si", 0.5, 0.1667, 0.5006], ["Si", 0.6667, 0.5, 0.5006], ["Si", 0.8333, 0.8333, 0.5006], ["Si", 0.6667, 1.0, 0.5006], ["Si", 0.8333, 0.3333, 0.5006], ["Si", 0.0, 0.6667, 0.5006], ["Si", 0.0, 0.1667, 0.5006], ["C", 0.1667, 0.6667, 0.4864], ["C", 0.3333, 0.0, 0.4864], ["C", 0.1667, 0.1667, 0.4864], ["C", 0.3333, 0.5, 0.4864], ["C", 0.5, 0.8333, 0.4864], ["C", 0.5, 0.3333, 0.4864], ["C", 0.6667, 0.6667, 0.4864], ["C", 0.8333, 0.0, 0.4864], ["C", 0.6667, 0.1667, 0.4864], ["C", 0.8333, 0.5, 0.4864], ["C", 0.0, 0.8333, 0.4864], ["C", 0.0, 0.3333, 0.4864], ["Si", 0.1667, 0.6667, 0.4442], ["Si", 0.3333, 0.0, 0.4442], ["Si", 0.1667, 0.1667, 0.4442], ["Si", 0.3333, 0.5, 0.4442], ["Si", 0.5, 0.8333, 0.4442], ["Si", 0.5, 0.3333, 0.4442], ["Si", 0.6667, 0.6667, 0.4442], ["Si", 0.8333, 0.0, 0.4442], ["Si", 0.6667, 0.1667, 0.4442], ["Si", 0.8333, 0.5, 0.4442], ["Si", 0.0, 0.8333, 0.4442], ["Si", 0.0, 0.3333, 0.4442], ["C", 1.0, 0.5, 0.4303], ["C", 0.1667, 0.8333, 0.4303], ["C", 0.0, 0.0, 0.4303], ["C", 0.1667, 0.3333, 0.4303], ["C", 0.3333, 0.6667, 0.4303], ["C", 0.3333, 0.1667, 0.4303], ["C", 0.5, 0.5, 0.4303], ["C", 0.6667, 0.8333, 0.4303], ["C", 0.5, 1.0, 0.4303], ["C", 0.6667, 0.3333, 0.4303], ["C", 0.8333, 0.6667, 0.4303], ["C", 0.8333, 0.1667, 0.4303], ["Si", 1.0, 0.5, 0.3879], ["Si", 0.1667, 0.8333, 0.3879], ["Si", 0.0, 0.0, 0.3879], ["Si", 0.1667, 0.3333, 0.3879], ["Si", 0.3333, 0.6667, 0.3879], ["Si", 0.3333, 0.1667, 0.3879], ["Si", 0.5, 0.5, 0.3879], ["Si", 0.6667, 0.8333, 0.3879], ["Si", 0.5, 1.0, 0.3879], ["Si", 0.6667, 0.3333, 0.3879], ["Si", 0.8333, 0.6667, 0.3879], ["Si", 0.8333, 0.1667, 0.3879], ["C", 0.1667, 0.6667, 0.3738], ["C", 0.3333, 0.0, 0.3738], ["C", 0.1667, 0.1667, 0.3738], ["C", 0.3333, 0.5, 0.3738], ["C", 0.5, 0.8333, 0.3738], ["C", 0.5, 0.3333, 0.3738], ["C", 0.6667, 0.6667, 0.3738], ["C", 0.8333, 0.0, 0.3738], ["C", 0.6667, 0.1667, 0.3738], ["C", 0.8333, 0.5, 0.3738], ["C", 0.0, 0.8333, 0.3738], ["C", 0.0, 0.3333, 0.3738], ["H", 0.1667, 0.6667, 0.3498], ["H", 0.3333, 0.0, 0.3498], ["H", 0.1667, 0.1667, 0.3498], ["H", 0.3333, 0.5, 0.3498], ["H", 0.5, 0.8333, 0.3498], ["H", 0.5, 0.3333, 0.3498], ["H", 0.6667, 0.6667, 0.3498], ["H", 0.8333, 0.0, 0.3498], ["H", 0.6667, 0.1667, 0.3498], ["H", 0.8333, 0.5, 0.3498], ["H", 0.0, 0.8333, 0.3498], ["H", 0.0, 0.3333, 0.3498], ["Si", 0.0026, 0.5007, 0.0027], ["Si", 0.1695, 0.8359, 0.9997], ["Si", 0.9943, 0.9958, 0.0011], ["Si", 0.165, 0.3382, 0.0007], ["Si", 0.3432, 0.6771, 0.9994], ["Si", 0.3319, 0.1671, 0.9969], ["Si", 0.5018, 0.5017, 0.9991], ["Si", 0.6635, 0.8364, 0.0024], ["Si", 0.5001, 0.0005, 0.0007], ["Si", 0.6656, 0.3354, 0.9979], ["Si", 0.838, 0.6722, 0.0011], ["Si", 0.8299, 0.1654, 0.9989], ["C", 0.1707, 0.6693, 0.0137], ["C", 0.3338, 0.003, 0.0134], ["C", 0.1642, 0.1681, 0.0118], ["C", 0.3343, 0.504, 0.013], ["C", 0.5004, 0.8369, 0.0164], ["C", 0.4986, 0.3331, 0.0129], ["C", 0.669, 0.6695, 0.0138], ["C", 0.8328, 0.0019, 0.0145], ["C", 0.6665, 0.1697, 0.0133], ["C", 0.8343, 0.5022, 0.0132], ["C", 0.0034, 0.8358, 0.0151], ["C", 0.9974, 0.332, 0.0147], ["Si", 0.1682, 0.6677, 0.0563], ["Si", 0.3336, 0.001, 0.0559], ["Si", 0.1666, 0.1671, 0.0557], ["Si", 0.3336, 0.501, 0.0559], ["Si", 0.4996, 0.8337, 0.0574], ["Si", 0.4995, 0.3325, 0.0555], ["Si", 0.667, 0.6669, 0.0563], ["Si", 0.8332, 0.0006, 0.0567], ["Si", 0.6664, 0.1673, 0.0559], ["Si", 0.8329, 0.5, 0.0563], ["Si", 0.0007, 0.8339, 0.0569], ["Si", 0.9993, 0.3326, 0.0568], ["C", 0.1667, 0.5, 0.0703], ["C", 0.3333, 0.8333, 0.0703], ["C", 0.1667, 1.0, 0.0703], ["C", 0.3333, 0.3333, 0.0703], ["C", 0.5, 0.6667, 0.0703], ["C", 0.5, 0.1667, 0.0703], ["C", 0.6667, 0.5, 0.0703], ["C", 0.8333, 0.8333, 0.0703], ["C", 0.6667, 1.0, 0.0703], ["C", 0.8333, 0.3333, 0.0703], ["C", 0.0, 0.6667, 0.0703], ["C", 0.0, 0.1667, 0.0703], ["Si", 0.1667, 0.5, 0.1127], ["Si", 0.3333, 0.8333, 0.1127], ["Si", 0.1667, 1.0, 0.1127], ["Si", 0.3333, 0.3333, 0.1127], ["Si", 0.5, 0.6667, 0.1127], ["Si", 0.5, 0.1667, 0.1127], ["Si", 0.6667, 0.5, 0.1127], ["Si", 0.8333, 0.8333, 0.1127], ["Si", 0.6667, 1.0, 0.1127], ["Si", 0.8333, 0.3333, 0.1127], ["Si", 0.0, 0.6667, 0.1127], ["Si", 0.0, 0.1667, 0.1127], ["C", 0.1667, 0.6667, 0.1268], ["C", 0.3333, 0.0, 0.1268], ["C", 0.1667, 0.1667, 0.1268], ["C", 0.3333, 0.5, 0.1268], ["C", 0.5, 0.8333, 0.1268], ["C", 0.5, 0.3333, 0.1268], ["C", 0.6667, 0.6667, 0.1268], ["C", 0.8333, 0.0, 0.1268], ["C", 0.6667, 0.1667, 0.1268], ["C", 0.8333, 0.5, 0.1268], ["C", 0.0, 0.8333, 0.1268], ["C", 0.0, 0.3333, 0.1268], ["Si", 0.1667, 0.6667, 0.169], ["Si", 0.3333, 0.0, 0.169], ["Si", 0.1667, 0.1667, 0.169], ["Si", 0.3333, 0.5, 0.169], ["Si", 0.5, 0.8333, 0.169], ["Si", 0.5, 0.3333, 0.169], ["Si", 0.6667, 0.6667, 0.169], ["Si", 0.8333, 0.0, 0.169], ["Si", 0.6667, 0.1667, 0.169], ["Si", 0.8333, 0.5, 0.169], ["Si", 0.0, 0.8333, 0.169], ["Si", 0.0, 0.3333, 0.169], ["C", 1.0, 0.5, 0.183], ["C", 0.1667, 0.8333, 0.183], ["C", 0.0, 0.0, 0.183], ["C", 0.1667, 0.3333, 0.183], ["C", 0.3333, 0.6667, 0.183], ["C", 0.3333, 0.1667, 0.183], ["C", 0.5, 0.5, 0.183], ["C", 0.6667, 0.8333, 0.183], ["C", 0.5, 1.0, 0.183], ["C", 0.6667, 0.3333, 0.183], ["C", 0.8333, 0.6667, 0.183], ["C", 0.8333, 0.1667, 0.183], ["Si", 1.0, 0.5, 0.2254], ["Si", 0.1667, 0.8333, 0.2254], ["Si", 0.0, 0.0, 0.2254], ["Si", 0.1667, 0.3333, 0.2254], ["Si", 0.3333, 0.6667, 0.2254], ["Si", 0.3333, 0.1667, 0.2254], ["Si", 0.5, 0.5, 0.2254], ["Si", 0.6667, 0.8333, 0.2254], ["Si", 0.5, 1.0, 0.2254], ["Si", 0.6667, 0.3333, 0.2254], ["Si", 0.8333, 0.6667, 0.2254], ["Si", 0.8333, 0.1667, 0.2254], ["C", 0.1667, 0.6667, 0.2395], ["C", 0.3333, 0.0, 0.2395], ["C", 0.1667, 0.1667, 0.2395], ["C", 0.3333, 0.5, 0.2395], ["C", 0.5, 0.8333, 0.2395], ["C", 0.5, 0.3333, 0.2395], ["C", 0.6667, 0.6667, 0.2395], ["C", 0.8333, 0.0, 0.2395], ["C", 0.6667, 0.1667, 0.2395], ["C", 0.8333, 0.5, 0.2395], ["C", 0.0, 0.8333, 0.2395], ["C", 0.0, 0.3333, 0.2395], ["H", 0.1667, 0.6667, 0.2634], ["H", 0.3333, 0.0, 0.2634], ["H", 0.1667, 0.1667, 0.2634], ["H", 0.3333, 0.5, 0.2634], ["H", 0.5, 0.8333, 0.2634], ["H", 0.5, 0.3333, 0.2634], ["H", 0.6667, 0.6667, 0.2634], ["H", 0.8333, 0.0, 0.2634], ["H", 0.6667, 0.1667, 0.2634], ["H", 0.8333, 0.5, 0.2634], ["H", 0.0, 0.8333, 0.2634], ["H", 0.0, 0.3333, 0.2634], ["O", 0.3341, 0.6711, 0.6489], ["Y", 0.1953, 0.1635, 0.8024], ["O", 0.6693, 0.8427, 0.6483], ["Y", 0.6168, 0.6789, 0.7495], ["O", 0.9037, 0.6168, 0.8173], ["B", 0.9958, 0.8413, 0.6586], ["O", 0.8354, 0.4742, 0.9066], ["O", 0.382, 0.7296, 0.7093], ["O", 0.828, 0.1598, 0.9626], ["O", 0.0287, 0.0442, 0.8459], ["O", 0.6922, 0.7013, 0.9098], ["O", 0.8016, 0.3601, 0.7035], ["Y", 0.6657, 0.1496, 0.781], ["O", 0.2396, 0.7885, 0.9033], ["O", 0.1289, 0.8382, 0.6489], ["O", 0.5433, 0.8697, 0.922], ["Y", 0.1625, 0.2941, 0.9097], ["Y", 0.2056, 0.7173, 0.6803], ["O", 0.8962, 0.1642, 0.9047], ["O", 0.6648, 0.0073, 0.7059], ["O", 0.3763, 0.7119, 0.9628], ["Y", 0.8308, 0.9682, 0.6841], ["O", 0.6855, 0.744, 0.7973], ["O", 0.1855, 0.3989, 0.865], ["O", 0.152, 0.5247, 0.7159], ["Y", 0.0382, 0.6526, 0.9256], ["O", 0.1623, 0.8319, 0.9633], ["O", 0.7652, 0.8894, 0.8747], ["B", 0.2438, 0.7052, 0.7921], ["O", 0.4024, 0.1583, 0.7849], ["O", 0.3918, 0.4499, 0.9032], ["O", 0.9983, 0.1581, 0.7113], ["O", 0.6652, 0.3384, 0.6516], ["Y", 0.5088, 0.6711, 0.6776], ["Y", 0.2646, 0.942, 0.7625], ["B", 0.2611, 0.2672, 0.6635], ["O", 0.4996, 0.9777, 0.9641], ["O", 0.5091, 0.507, 0.9635], ["O", 0.8649, 0.7016, 0.6502], ["Y", 0.5915, 0.4675, 0.9245], ["O", 0.5786, 0.3691, 0.8688], ["B", 0.4285, 0.3598, 0.7043], ["Y", 0.3723, 0.6747, 0.8993], ["O", 0.6425, 0.8478, 0.9663], ["O", 0.9978, 0.8415, 0.9223], ["O", 0.0261, 0.5177, 0.6528], ["O", 0.5146, 0.5075, 0.6497], ["Y", 0.5196, 0.7934, 0.8141], ["O", 0.5052, 0.2916, 0.7051], ["Y", 0.8155, 0.4726, 0.8553], ["Y", 0.7846, 0.9403, 0.925], ["Y", 0.72, 0.5137, 0.6946], ["O", 0.4639, 0.6724, 0.8563], ["O", 0.1538, 0.361, 0.9628], ["Y", 0.8919, 0.8123, 0.8203], ["O", 0.2649, 0.6057, 0.8066], ["O", 0.7661, 0.5892, 0.7412], ["O", 0.6745, 0.0295, 0.8198], ["B", 0.4986, 0.2998, 0.7943], ["O", 0.884, 0.3277, 0.7717], ["O", 0.4395, 0.3814, 0.8038], ["O", 0.1735, 0.3142, 0.6498], ["O", 0.6743, 0.345, 0.9615], ["B", 0.7432, 0.7513, 0.8813], ["O", 0.16, 0.0955, 0.8942], ["O", 0.5188, 0.0471, 0.7393], ["O", 0.129, 0.0391, 0.7289], ["O", 0.4989, 0.5032, 0.7117], ["O", 0.8416, 0.1663, 0.6529], ["B", 0.1103, 0.4532, 0.9508], ["O", 0.7033, 0.7633, 0.7051], ["B", 0.1068, 0.9271, 0.7101], ["O", 0.195, 0.871, 0.7139], ["O", 0.4783, 0.9962, 0.6515], ["B", 0.1546, 0.1058, 0.8631], ["B", 0.0876, 0.3692, 0.8422], ["O", 0.3478, 0.574, 0.7506], ["Y", 0.8283, 0.1149, 0.8563], ["O", 0.0212, 0.4951, 0.9651], ["B", 0.5765, 0.2491, 0.8813], ["Y", 0.9781, 0.3423, 0.6877], ["Y", 0.8694, 0.525, 0.7734], ["B", 0.2965, 0.6085, 0.7263], ["O", 0.6809, 0.2159, 0.8726], ["O", 0.9584, 0.3656, 0.8476], ["O", 0.1294, 0.6644, 0.7721], ["Y", 0.2798, 0.0024, 0.9238], ["O", 0.5079, 0.1958, 0.9084], ["O", 0.3175, 0.1552, 0.9608], ["O", 0.288, 0.3011, 0.6931], ["O", 0.0894, 0.9363, 0.7905], ["O", 0.9923, 0.8644, 0.6905], ["Y", 0.1262, 0.4268, 0.7728], ["B", 0.5945, 0.973, 0.7331], ["Y", 0.7498, 0.2485, 0.9257], ["O", 0.3135, 0.1886, 0.6493], ["O", 0.7812, 0.6765, 0.8621], ["Y", 0.42, 0.4435, 0.852], ["O", 0.3513, 0.8498, 0.7947], ["O", 0.1421, 0.4954, 0.9222], ["Y", 0.5935, 0.1593, 0.6871], ["O", 0.136, 0.2289, 0.7571], ["O", 0.6204, 0.9051, 0.7562], ["O", 0.1056, 0.3114, 0.8159], ["O", 0.6453, 0.3435, 0.7948], ["B", 0.0869, 0.1471, 0.732], ["O", 0.9648, 0.9578, 0.9639], ["B", 0.9545, 0.8325, 0.9505], ["O", 0.992, 0.9693, 0.6466], ["O", 0.2823, 0.1953, 0.849], ["O", 0.865, 0.6948, 0.9637], ["B", 0.5108, 0.8522, 0.9532]]}, "structure_after_r2scan": {"lattice_angstrom": [[9.228, 5.328, 0.0], [-9.228, 5.328, 0.0], [0.0, 0.0, 44.687]], "sites_fractional": [["Si", 0.0035, 0.5008, 0.6157], ["Si", 0.1625, 0.834, 0.6116], ["Si", 0.998, 0.9944, 0.6103], ["Si", 0.1669, 0.3291, 0.6125], ["Si", 0.3347, 0.6666, 0.6123], ["Si", 0.3308, 0.1686, 0.6124], ["Si", 0.5038, 0.4988, 0.6135], ["Si", 0.6663, 0.8334, 0.6121], ["Si", 0.4966, 0.9982, 0.6152], ["Si", 0.6661, 0.3318, 0.6155], ["Si", 0.8356, 0.6677, 0.6126], ["Si", 0.8329, 0.1639, 0.6156], ["C", 0.1667, 0.6673, 0.5998], ["C", 0.3313, 0.0007, 0.6], ["C", 0.1638, 0.1638, 0.5979], ["C", 0.3338, 0.4978, 0.5996], ["C", 0.4994, 0.8339, 0.599], ["C", 0.5007, 0.3318, 0.5993], ["C", 0.6683, 0.6664, 0.599], ["C", 0.8336, 0.0006, 0.5991], ["C", 0.6666, 0.165, 0.601], ["C", 0.8349, 0.499, 0.601], ["C", 0.9985, 0.8305, 0.5967], ["C", 0.0002, 0.3326, 0.601], ["Si", 0.1662, 0.6666, 0.5571], ["Si", 0.3333, 0.0003, 0.5572], ["Si", 0.1661, 0.1662, 0.5563], ["Si", 0.3336, 0.4995, 0.5571], ["Si", 0.5, 0.8339, 0.557], ["Si", 0.5005, 0.333, 0.5572], ["Si", 0.667, 0.6663, 0.5569], ["Si", 0.8331, 0.0006, 0.5569], ["Si", 0.6667, 0.1662, 0.5581], ["Si", 0.8336, 0.4995, 0.5578], ["Si", 0.9995, 0.8324, 0.5557], ["Si", 0.9996, 0.3332, 0.5577], ["C", 0.1667, 0.5, 0.5429], ["C", 0.3333, 0.8333, 0.5429], ["C", 0.1667, 1.0, 0.5429], ["C", 0.3333, 0.3333, 0.5429], ["C", 0.5, 0.6667, 0.5429], ["C", 0.5, 0.1667, 0.5429], ["C", 0.6667, 0.5, 0.5429], ["C", 0.8333, 0.8333, 0.5429], ["C", 0.6667, 1.0, 0.5429], ["C", 0.8333, 0.3333, 0.5429], ["C", 0.0, 0.6667, 0.5429], ["C", 0.0, 0.1667, 0.5429], ["Si", 0.1667, 0.5, 0.5006], ["Si", 0.3333, 0.8333, 0.5006], ["Si", 0.1667, 1.0, 0.5006], ["Si", 0.3333, 0.3333, 0.5006], ["Si", 0.5, 0.6667, 0.5006], ["Si", 0.5, 0.1667, 0.5006], ["Si", 0.6667, 0.5, 0.5006], ["Si", 0.8333, 0.8333, 0.5006], ["Si", 0.6667, 1.0, 0.5006], ["Si", 0.8333, 0.3333, 0.5006], ["Si", 0.0, 0.6667, 0.5006], ["Si", 0.0, 0.1667, 0.5006], ["C", 0.1667, 0.6667, 0.4864], ["C", 0.3333, 0.0, 0.4864], ["C", 0.1667, 0.1667, 0.4864], ["C", 0.3333, 0.5, 0.4864], ["C", 0.5, 0.8333, 0.4864], ["C", 0.5, 0.3333, 0.4864], ["C", 0.6667, 0.6667, 0.4864], ["C", 0.8333, 0.0, 0.4864], ["C", 0.6667, 0.1667, 0.4864], ["C", 0.8333, 0.5, 0.4864], ["C", 0.0, 0.8333, 0.4864], ["C", 0.0, 0.3333, 0.4864], ["Si", 0.1667, 0.6667, 0.4442], ["Si", 0.3333, 0.0, 0.4442], ["Si", 0.1667, 0.1667, 0.4442], ["Si", 0.3333, 0.5, 0.4442], ["Si", 0.5, 0.8333, 0.4442], ["Si", 0.5, 0.3333, 0.4442], ["Si", 0.6667, 0.6667, 0.4442], ["Si", 0.8333, 0.0, 0.4442], ["Si", 0.6667, 0.1667, 0.4442], ["Si", 0.8333, 0.5, 0.4442], ["Si", 0.0, 0.8333, 0.4442], ["Si", 0.0, 0.3333, 0.4442], ["C", 1.0, 0.5, 0.4303], ["C", 0.1667, 0.8333, 0.4303], ["C", 0.0, 0.0, 0.4303], ["C", 0.1667, 0.3333, 0.4303], ["C", 0.3333, 0.6667, 0.4303], ["C", 0.3333, 0.1667, 0.4303], ["C", 0.5, 0.5, 0.4303], ["C", 0.6667, 0.8333, 0.4303], ["C", 0.5, 1.0, 0.4303], ["C", 0.6667, 0.3333, 0.4303], ["C", 0.8333, 0.6667, 0.4303], ["C", 0.8333, 0.1667, 0.4303], ["Si", 1.0, 0.5, 0.3879], ["Si", 0.1667, 0.8333, 0.3879], ["Si", 0.0, 0.0, 0.3879], ["Si", 0.1667, 0.3333, 0.3879], ["Si", 0.3333, 0.6667, 0.3879], ["Si", 0.3333, 0.1667, 0.3879], ["Si", 0.5, 0.5, 0.3879], ["Si", 0.6667, 0.8333, 0.3879], ["Si", 0.5, 1.0, 0.3879], ["Si", 0.6667, 0.3333, 0.3879], ["Si", 0.8333, 0.6667, 0.3879], ["Si", 0.8333, 0.1667, 0.3879], ["C", 0.1667, 0.6667, 0.3738], ["C", 0.3333, 0.0, 0.3738], ["C", 0.1667, 0.1667, 0.3738], ["C", 0.3333, 0.5, 0.3738], ["C", 0.5, 0.8333, 0.3738], ["C", 0.5, 0.3333, 0.3738], ["C", 0.6667, 0.6667, 0.3738], ["C", 0.8333, 0.0, 0.3738], ["C", 0.6667, 0.1667, 0.3738], ["C", 0.8333, 0.5, 0.3738], ["C", 0.0, 0.8333, 0.3738], ["C", 0.0, 0.3333, 0.3738], ["H", 0.1667, 0.6667, 0.3498], ["H", 0.3333, 0.0, 0.3498], ["H", 0.1667, 0.1667, 0.3498], ["H", 0.3333, 0.5, 0.3498], ["H", 0.5, 0.8333, 0.3498], ["H", 0.5, 0.3333, 0.3498], ["H", 0.6667, 0.6667, 0.3498], ["H", 0.8333, 0.0, 0.3498], ["H", 0.6667, 0.1667, 0.3498], ["H", 0.8333, 0.5, 0.3498], ["H", 0.0, 0.8333, 0.3498], ["H", 0.0, 0.3333, 0.3498], ["Si", 0.0017, 0.4997, 0.0025], ["Si", 0.1627, 0.8346, 0.001], ["Si", 0.9944, 0.9943, 0.0005], ["Si", 0.1645, 0.3365, 0.0011], ["Si", 0.341, 0.6736, 0.9996], ["Si", 0.332, 0.1663, 0.9958], ["Si", 0.5007, 0.4999, 0.999], ["Si", 0.6644, 0.834, 0.0024], ["Si", 0.5016, 0.9973, 0.9996], ["Si", 0.6636, 0.3303, 0.9976], ["Si", 0.8353, 0.6676, 0.0015], ["Si", 0.8332, 0.1683, 0.9994], ["C", 0.1693, 0.6696, 0.0134], ["C", 0.3337, 0.0006, 0.0121], ["C", 0.1645, 0.1664, 0.0115], ["C", 0.3337, 0.5021, 0.0133], ["C", 0.5002, 0.8346, 0.0161], ["C", 0.4979, 0.3311, 0.0127], ["C", 0.6675, 0.6671, 0.014], ["C", 0.8332, 0.0012, 0.0141], ["C", 0.6654, 0.1662, 0.0133], ["C", 0.8322, 0.4979, 0.0132], ["C", 0.9994, 0.8337, 0.0161], ["C", 0.999, 0.3332, 0.0154], ["Si", 0.1679, 0.6677, 0.0563], ["Si", 0.3339, 0.0008, 0.0555], ["Si", 0.1666, 0.1666, 0.0555], ["Si", 0.3336, 0.5006, 0.056], ["Si", 0.4997, 0.8335, 0.0572], ["Si", 0.4992, 0.3321, 0.0553], ["Si", 0.6668, 0.6664, 0.0563], ["Si", 0.8334, 0.0004, 0.0564], ["Si", 0.666, 0.1665, 0.0558], ["Si", 0.8323, 0.4989, 0.0561], ["Si", 0.9998, 0.8335, 0.0573], ["Si", 0.9994, 0.3328, 0.0569], ["C", 0.1667, 0.5, 0.0703], ["C", 0.3333, 0.8333, 0.0703], ["C", 0.1667, 1.0, 0.0703], ["C", 0.3333, 0.3333, 0.0703], ["C", 0.5, 0.6667, 0.0703], ["C", 0.5, 0.1667, 0.0703], ["C", 0.6667, 0.5, 0.0703], ["C", 0.8333, 0.8333, 0.0703], ["C", 0.6667, 1.0, 0.0703], ["C", 0.8333, 0.3333, 0.0703], ["C", 0.0, 0.6667, 0.0703], ["C", 0.0, 0.1667, 0.0703], ["Si", 0.1667, 0.5, 0.1127], ["Si", 0.3333, 0.8333, 0.1127], ["Si", 0.1667, 1.0, 0.1127], ["Si", 0.3333, 0.3333, 0.1127], ["Si", 0.5, 0.6667, 0.1127], ["Si", 0.5, 0.1667, 0.1127], ["Si", 0.6667, 0.5, 0.1127], ["Si", 0.8333, 0.8333, 0.1127], ["Si", 0.6667, 1.0, 0.1127], ["Si", 0.8333, 0.3333, 0.1127], ["Si", 0.0, 0.6667, 0.1127], ["Si", 0.0, 0.1667, 0.1127], ["C", 0.1667, 0.6667, 0.1268], ["C", 0.3333, 0.0, 0.1268], ["C", 0.1667, 0.1667, 0.1268], ["C", 0.3333, 0.5, 0.1268], ["C", 0.5, 0.8333, 0.1268], ["C", 0.5, 0.3333, 0.1268], ["C", 0.6667, 0.6667, 0.1268], ["C", 0.8333, 0.0, 0.1268], ["C", 0.6667, 0.1667, 0.1268], ["C", 0.8333, 0.5, 0.1268], ["C", 0.0, 0.8333, 0.1268], ["C", 0.0, 0.3333, 0.1268], ["Si", 0.1667, 0.6667, 0.169], ["Si", 0.3333, 0.0, 0.169], ["Si", 0.1667, 0.1667, 0.169], ["Si", 0.3333, 0.5, 0.169], ["Si", 0.5, 0.8333, 0.169], ["Si", 0.5, 0.3333, 0.169], ["Si", 0.6667, 0.6667, 0.169], ["Si", 0.8333, 0.0, 0.169], ["Si", 0.6667, 0.1667, 0.169], ["Si", 0.8333, 0.5, 0.169], ["Si", 0.0, 0.8333, 0.169], ["Si", 0.0, 0.3333, 0.169], ["C", 1.0, 0.5, 0.183], ["C", 0.1667, 0.8333, 0.183], ["C", 0.0, 0.0, 0.183], ["C", 0.1667, 0.3333, 0.183], ["C", 0.3333, 0.6667, 0.183], ["C", 0.3333, 0.1667, 0.183], ["C", 0.5, 0.5, 0.183], ["C", 0.6667, 0.8333, 0.183], ["C", 0.5, 1.0, 0.183], ["C", 0.6667, 0.3333, 0.183], ["C", 0.8333, 0.6667, 0.183], ["C", 0.8333, 0.1667, 0.183], ["Si", 1.0, 0.5, 0.2254], ["Si", 0.1667, 0.8333, 0.2254], ["Si", 0.0, 0.0, 0.2254], ["Si", 0.1667, 0.3333, 0.2254], ["Si", 0.3333, 0.6667, 0.2254], ["Si", 0.3333, 0.1667, 0.2254], ["Si", 0.5, 0.5, 0.2254], ["Si", 0.6667, 0.8333, 0.2254], ["Si", 0.5, 1.0, 0.2254], ["Si", 0.6667, 0.3333, 0.2254], ["Si", 0.8333, 0.6667, 0.2254], ["Si", 0.8333, 0.1667, 0.2254], ["C", 0.1667, 0.6667, 0.2395], ["C", 0.3333, 0.0, 0.2395], ["C", 0.1667, 0.1667, 0.2395], ["C", 0.3333, 0.5, 0.2395], ["C", 0.5, 0.8333, 0.2395], ["C", 0.5, 0.3333, 0.2395], ["C", 0.6667, 0.6667, 0.2395], ["C", 0.8333, 0.0, 0.2395], ["C", 0.6667, 0.1667, 0.2395], ["C", 0.8333, 0.5, 0.2395], ["C", 0.0, 0.8333, 0.2395], ["C", 0.0, 0.3333, 0.2395], ["H", 0.1667, 0.6667, 0.2634], ["H", 0.3333, 0.0, 0.2634], ["H", 0.1667, 0.1667, 0.2634], ["H", 0.3333, 0.5, 0.2634], ["H", 0.5, 0.8333, 0.2634], ["H", 0.5, 0.3333, 0.2634], ["H", 0.6667, 0.6667, 0.2634], ["H", 0.8333, 0.0, 0.2634], ["H", 0.6667, 0.1667, 0.2634], ["H", 0.8333, 0.5, 0.2634], ["H", 0.0, 0.8333, 0.2634], ["H", 0.0, 0.3333, 0.2634], ["O", 0.3361, 0.6676, 0.6489], ["Y", 0.1845, 0.1248, 0.8016], ["O", 0.6675, 0.8349, 0.6483], ["Y", 0.6155, 0.6638, 0.7491], ["O", 0.8874, 0.5713, 0.8151], ["B", 0.997, 0.8324, 0.6584], ["O", 0.8207, 0.4141, 0.903], ["O", 0.3762, 0.7113, 0.7101], ["O", 0.8426, 0.1785, 0.9636], ["O", 0.9967, 0.002, 0.8458], ["O", 0.6646, 0.6286, 0.9078], ["O", 0.8057, 0.3556, 0.7038], ["Y", 0.6588, 0.105, 0.7833], ["O", 0.2162, 0.7566, 0.9057], ["O", 0.1298, 0.8294, 0.649], ["O", 0.5359, 0.8388, 0.9212], ["Y", 0.1125, 0.2432, 0.9134], ["Y", 0.2, 0.6992, 0.68], ["O", 0.8563, 0.0946, 0.9069], ["O", 0.6621, 0.9929, 0.704], ["O", 0.373, 0.7053, 0.9629], ["Y", 0.831, 0.9541, 0.6836], ["O", 0.6675, 0.7065, 0.798], ["O", 0.1312, 0.3192, 0.867], ["O", 0.1494, 0.5033, 0.716], ["Y", 0.9936, 0.6083, 0.9217], ["O", 0.1298, 0.8348, 0.9641], ["O", 0.7377, 0.822, 0.874], ["B", 0.229, 0.6699, 0.792], ["O", 0.3948, 0.1202, 0.7865], ["O", 0.3471, 0.3962, 0.9055], ["O", 0.9988, 0.1414, 0.7111], ["O", 0.6669, 0.3349, 0.6517], ["Y", 0.508, 0.6645, 0.6775], ["Y", 0.2592, 0.9086, 0.763], ["B", 0.2596, 0.2601, 0.6634], ["O", 0.5086, 0.9728, 0.9626], ["O", 0.5053, 0.5039, 0.9634], ["O", 0.865, 0.6952, 0.6498], ["Y", 0.5343, 0.3967, 0.927], ["O", 0.547, 0.3205, 0.8698], ["B", 0.4258, 0.3483, 0.7043], ["Y", 0.3509, 0.6393, 0.9029], ["O", 0.6433, 0.839, 0.966], ["O", 0.9862, 0.8177, 0.9225], ["O", 0.0249, 0.5076, 0.6528], ["O", 0.5134, 0.5019, 0.6497], ["Y", 0.4934, 0.7382, 0.817], ["O", 0.5032, 0.2805, 0.7048], ["Y", 0.7777, 0.4091, 0.8506], ["Y", 0.7753, 0.8667, 0.9243], ["Y", 0.7164, 0.5053, 0.6935], ["O", 0.4257, 0.6167, 0.8592], ["O", 0.1503, 0.3568, 0.9636], ["Y", 0.8758, 0.7671, 0.8196], ["O", 0.2412, 0.5682, 0.8079], ["O", 0.7577, 0.5679, 0.7416], ["O", 0.647, 0.9718, 0.8212], ["B", 0.4888, 0.2563, 0.799], ["O", 0.8739, 0.2903, 0.7713], ["O", 0.4284, 0.3365, 0.8083], ["O", 0.1731, 0.3095, 0.65], ["O", 0.6624, 0.3256, 0.961], ["B", 0.719, 0.6845, 0.8798], ["O", 0.1286, 0.0612, 0.8943], ["O", 0.5195, 0.0284, 0.7395], ["O", 0.1301, 0.0214, 0.7289], ["O", 0.4959, 0.4919, 0.7115], ["O", 0.841, 0.1591, 0.6527], ["B", 0.0986, 0.4404, 0.9508], ["O", 0.7054, 0.7472, 0.7043], ["B", 0.1044, 0.9082, 0.7104], ["O", 0.1877, 0.8467, 0.7145], ["O", 0.4812, 0.9951, 0.6512], ["B", 0.1223, 0.0623, 0.8631], ["B", 0.0538, 0.3033, 0.8412], ["O", 0.3424, 0.5566, 0.7519], ["Y", 0.7921, 0.0513, 0.8587], ["O", 0.0236, 0.4985, 0.965], ["B", 0.5479, 0.2013, 0.8815], ["Y", 0.9768, 0.3284, 0.6874], ["Y", 0.8574, 0.4869, 0.7711], ["B", 0.2919, 0.5894, 0.7271], ["O", 0.6438, 0.1594, 0.872], ["O", 0.9175, 0.2873, 0.8426], ["O", 0.1175, 0.6327, 0.7715], ["Y", 0.2534, 0.9719, 0.9217], ["O", 0.481, 0.1505, 0.9091], ["O", 0.3232, 0.1573, 0.9592], ["O", 0.2851, 0.2901, 0.6932], ["O", 0.0785, 0.8976, 0.7903], ["O", 0.9915, 0.8497, 0.6905], ["Y", 0.1164, 0.395, 0.7729], ["B", 0.5988, 0.9605, 0.7319], ["Y", 0.7172, 0.1926, 0.9266], ["O", 0.3136, 0.1842, 0.649], ["O", 0.7703, 0.6221, 0.8606], ["Y", 0.3732, 0.3838, 0.8552], ["O", 0.3436, 0.8114, 0.7939], ["O", 0.1166, 0.4638, 0.9212], ["Y", 0.5964, 0.1525, 0.6867], ["O", 0.1358, 0.2068, 0.7571], ["O", 0.633, 0.8954, 0.7544], ["O", 0.1107, 0.2818, 0.8153], ["O", 0.6351, 0.2966, 0.8017], ["B", 0.0873, 0.1286, 0.7315], ["O", 0.9751, 0.9534, 0.9636], ["B", 0.9866, 0.8246, 0.9538], ["O", 0.9943, 0.9627, 0.6469], ["O", 0.2528, 0.1351, 0.8489], ["O", 0.8644, 0.6869, 0.9648], ["B", 0.5112, 0.8388, 0.9524]]}, "definitions": "The barrier for holes is the channel's valence edge less the insulator's, and that for electrons is the insulator's conduction edge less the channel's. By our own rule, the glass's valence edge passes over one filled level for every 20 anions, which in oxides usually puts it 0.2 to 0.7 eV under the highest, and with nitrogen can put it further. Its conduction edge passes over up to as many empty levels that are spread over fewer than ten atoms.", "run_times": ["r²SCAN and HSE06 on the channel's crystal (8 atoms): 8 s on 16 vCPUs (Intel Xeon).", "melt, quench and vibrations of the glass with PET-MAD, 6 runs (110 atoms): 1,364 to 1,529 s each on 4 vCPUs (Intel Xeon).", "r²SCAN relaxation of the glass in the DFT code, 6 runs (110 atoms): 277 to 984 s each on 16 vCPUs (AMD EPYC, Intel Xeon).", "levels of the glass in the DFT code, once with HSE06 and twice with dielectric-dependent PBE0, 6 runs (110 atoms): 266 to 336 s each on 16 vCPUs (AMD EPYC).", "melt and quench of the insulator on the channel with PET-MAD, 10 runs (280 atoms): 741 to 1,425 s each on 16 vCPUs (AMD EPYC).", "r²SCAN relaxation of the stack in the DFT code, 10 runs (376 atoms): 195 to 433 s each on 16 vCPUs (AMD EPYC, Intel Xeon)."]}